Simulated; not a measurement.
{"formula": "Ca2Pt3O8", "space_group": "C2/m", "property": "phonon spectrum", "method": {"name": "harmonic phonons by finite displacements in r²SCAN", "program": "The DFT code for the forces and phonopy 4.13 for the interpolation, with our own scripts for the force constants and sums", "known_error": "In our tests of r²SCAN on insulators without moments, the highest optical frequency at Γ, without any longitudinal shift, was typically 1.3% from the measured one (91 crystals) and the entropy at 298 K 1.2% (62), with nine in ten within about 6 and 4%, but one soft polar mode was 30% too low."}, "notes": ["The force constants are from frozen waves at 6 distinct wavevectors, on a superlattice that is at least 10 Å across.", "The LO–TO splitting is from Born charges and ε∞ found by perturbation theory with r²SCAN.", "The optical frequencies at Γ are without the shift of the longitudinal modes.", "The sums over the modes are given whether or not the crystal survives to each temperature, and leave out anharmonicity and thermal expansion.", "An instability between the calculated wavevectors could be missed, as could a weak one to a uniform strain.", "The Debye temperature is that of a Debye spectrum with the same mean frequency, and can lie far from the usual one, which rests on the sound waves.", "The dispersion's lines are in the reciprocal axes of the conventional cell, and run from Γ up to the wave that doubles the primitive cell. A point with * is interpolated, which is least sure for the lowest branches, and can make a real mode imaginary. At ζ = 0 the longitudinal modes have their shift for that direction.", "Wavevectors q are in the reciprocal axes of the conventional cell.", "The values leave out spin–orbit coupling.", "The remaining notes are on the crystal's structure and ground state.", "In our tests on compounds of Rh, Ir, Pd, Pt or Au with oxygen or a halogen, the gap in r²SCAN was typically 30 to 50% narrower than HSE06's, which may itself be too wide."], "structure": {"cell": {"a": 11.018, "b": 6.231, "c": 5.289, "beta": 110.29}, "sites": [["Ca", "4i", 0.2812, 0, 0.8451], ["Pt", "2a", 0, 0, 0], ["Pt", "4h", 0, 0.2537, 0.5], ["O", "4i", 0.097, 0, 0.4056], ["O", "4i", 0.3989, 0, 0.5644], ["O", "8j", 0.1083, 0.223, 0.8951]], "relaxed_in": "r²SCAN", "starting_structure": "a calculated one from the Alexandria database"}, "values": {"has_imaginary_modes": false, "highest_frequency_cm-1": 667, "optical_frequencies_at_gamma_cm-1": [132, 133, 166, 179, 189, 195, 213, 216, 224, 234, 237, 248, 280, 291, 299, 338, 367, 400, 459, 498, 500, 511, 515, 526, 536, 543, 544, 562, 580, 582, 586, 590, 609, 614, 619, 655], "highest_longitudinal_frequency_at_gamma_cm-1": 665, "frequencies_at_zone_boundary_cm-1": {"q = (1, 0, 0)": [48, 49, 100, 130, 138, 141, 176, 179, 180, 188, 189, 230, 253, 262, 266, 271, 294, 306, 347, 391, 396, 454, 487, 505, 507, 511, 518, 534, 538, 554, 562, 575, 583, 593, 611, 615, 621, 659, 667], "q = (1/2, 1/2, 0)": [66, 73, 77, 116, 129, 158, 160, 186, 191, 210, 215, 226, 240, 242, 251, 274, 281, 306, 354, 356, 390, 476, 480, 497, 505, 522, 530, 534, 546, 576, 578, 580, 585, 593, 603, 620, 620, 643, 657], "q = (1/2, 1/2, 1/2)": [70, 99, 100, 108, 140, 153, 169, 170, 179, 199, 211, 214, 223, 230, 261, 276, 291, 296, 368, 379, 387, 466, 489, 505, 510, 511, 534, 538, 543, 561, 566, 575, 596, 604, 608, 615, 626, 629, 646], "q = (1, 0, 1/2)": [73, 77, 103, 108, 124, 145, 166, 172, 176, 191, 192, 205, 234, 262, 270, 284, 286, 289, 369, 384, 393, 476, 481, 482, 492, 520, 538, 539, 548, 564, 566, 581, 584, 601, 601, 604, 637, 637, 654], "q = (0, 0, 1/2)": [75, 92, 93, 95, 132, 151, 164, 176, 180, 194, 229, 229, 245, 248, 261, 273, 277, 291, 368, 373, 390, 479, 484, 493, 500, 524, 544, 544, 547, 558, 562, 576, 578, 587, 611, 611, 626, 631, 642]}, "dispersion_cm-1": {"(ζ, 0, 0)": {"ζ = 0": [0, 0, 0, 133, 133, 166, 179, 189, 196, 213, 216, 228, 237, 248, 279, 280, 291, 309, 338, 367, 404, 459, 498, 500, 511, 517, 526, 536, 544, 546, 562, 582, 586, 590, 595, 609, 619, 655, 663], "ζ = 1/2*": [27, 34, 69, 134, 136, 152, 181, 184, 187, 195, 197, 234, 245, 260, 274, 276, 298, 300, 342, 379, 400, 457, 493, 501, 509, 515, 522, 538, 538, 550, 562, 578, 582, 592, 601, 617, 619, 658, 664], "ζ = 1": [48, 49, 100, 130, 138, 141, 176, 179, 180, 188, 189, 230, 253, 262, 266, 271, 294, 306, 347, 391, 396, 454, 487, 505, 507, 511, 518, 534, 538, 554, 562, 575, 583, 593, 611, 615, 621, 659, 667]}, "(0, ζ, 0)": {"ζ = 0": [0, 0, 0, 132, 133, 169, 179, 189, 195, 216, 223, 224, 234, 237, 248, 280, 291, 299, 339, 367, 399, 459, 498, 500, 515, 516, 526, 543, 544, 562, 578, 580, 582, 586, 603, 614, 619, 655, 656], "ζ = 1/2*": [62, 65, 89, 118, 124, 160, 162, 186, 186, 204, 221, 229, 235, 246, 254, 271, 281, 306, 355, 357, 390, 477, 482, 494, 504, 522, 531, 536, 545, 573, 577, 580, 585, 600, 600, 618, 622, 642, 656], "ζ = 1": [48, 49, 100, 130, 138, 141, 176, 179, 180, 188, 189, 230, 253, 262, 266, 271, 294, 306, 347, 391, 396, 454, 487, 505, 507, 511, 518, 534, 538, 554, 562, 575, 583, 593, 611, 615, 621, 659, 667]}, "(0, 0, ζ)": {"ζ = 0": [0, 0, 0, 133, 133, 166, 179, 189, 206, 213, 216, 229, 235, 237, 248, 280, 291, 299, 338, 367, 400, 459, 500, 501, 511, 521, 526, 536, 544, 562, 570, 582, 586, 590, 609, 611, 619, 655, 655], "ζ = 1/4*": [37, 46, 83, 119, 141, 144, 166, 187, 196, 203, 225, 230, 232, 250, 251, 282, 283, 291, 355, 370, 397, 468, 487, 504, 511, 514, 530, 539, 549, 562, 563, 584, 586, 588, 608, 610, 621, 645, 650], "ζ = 1/2": [75, 92, 93, 95, 132, 151, 164, 176, 180, 194, 229, 229, 245, 248, 261, 273, 277, 291, 368, 373, 390, 479, 484, 493, 500, 524, 544, 544, 547, 558, 562, 576, 578, 587, 611, 611, 626, 631, 642]}}, "density_of_states": {"bin_width_cm-1": 40, "percent_of_modes": [1, 4, 5, 6, 9, 8, 8, 5, 1, 6, 0, 3, 10, 9, 12, 9, 4]}, "mean_frequency_cm-1": 375, "mean_frequency_by_element_cm-1": {"Ca": 222, "Pt": 199, "O": 479}, "debye_temperature_of_the_mean_frequency_K": 720, "widest_gap_cm-1": 48, "branch_groups": [{"branches": 18, "range_cm-1": [0, 311], "kinetic_energy_percent": {"Pt": 44, "Ca": 32, "O": 24}}, {"branches": 3, "range_cm-1": [338, 406], "kinetic_energy_percent": {"O": 92}}, {"branches": 18, "range_cm-1": [454, 667], "kinetic_energy_percent": {"O": 94}}], "zero_point_energy_meV_per_atom": 69.8, "vibrational_free_energy_meV_per_atom": {"50 K": 70, "100 K": 68, "200 K": 60, "298 K": 44, "600 K": -38, "1000 K": -202}, "vibrational_entropy_J_per_K_mol_atoms": {"50 K": 1.3, "100 K": 4.4, "200 K": 11.7, "298 K": 18.3, "600 K": 33.1, "1000 K": 45.2}, "isochoric_heat_capacity_J_per_K_mol_atoms": {"50 K": 2.6, "100 K": 7.1, "200 K": 14.3, "298 K": 18.6, "600 K": 23.0, "1000 K": 24.2}, "isochoric_specific_heat_at_298_K_J_per_g_K": 0.305, "mean_on_site_force_constant_N_per_m": {"Ca": 128, "Pt": 675, "O": 237}, "rms_displacement_along_one_axis_at_298_K_Å": {"Ca": 0.081, "Pt": 0.062, "O": 0.083}, "rms_displacement_along_one_axis_at_0_K_Å": {"Ca": 0.046, "Pt": 0.026, "O": 0.053}, "rms_displacement_by_axis_at_298_K_Å": {"Ca": {"a": 0.081, "b": 0.078, "c": 0.082}, "Pt": {"a": 0.07, "b": 0.056, "c": 0.058}, "O": {"a": 0.085, "b": 0.078, "c": 0.083}}}, "ground_state": {"method": "r²SCAN", "program": "dft", "energy_above_hull_meV_per_atom": 19, "magnetic_order": "none"}, "notes_on_the_results": {"notes": ["The zone's boundary is listed only where a wave doubles the cell. The softest mode there has 81% of its kinetic energy on Pt and 17% on O, and moves the atoms mostly along c.", "The remaining notes are on the crystal's structure and ground state.", "The crystal lies 19 meV per atom above another structure of this formula, a measured one (COD 1541069) in space group R-3m."]}, "run_times": {"this_property": ["r²SCAN single point (13 atoms, 192 k-points): 22 s on 4 vCPUs (Intel Xeon).", "r²SCAN single point, 105 runs: from 7 s (13 atoms, 192 k-points) to 41 s (26 atoms, 96 k-points) on 16 vCPUs, summing to 37 min.", "r²SCAN DFPT permittivity and Born charges with their ground state (13 atoms, 100 k-points, further k-points of its own for the field's response): 15 s on 16 vCPUs (Intel Xeon).", "phonopy, phonon spectrum and thermal properties from given force constants (13 atoms): 17 s on 4 vCPUs (Intel Xeon).", "phonopy, phonon density of states from given force constants (13 atoms): 9 s on 4 vCPUs (Intel Xeon).", "phonopy, phonon dispersion from given force constants (13 atoms): 2 s on 4 vCPUs (Intel Xeon).", "Together these used 10 vCPU-hours."]}}